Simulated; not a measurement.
{"formula": "Ba2FeTiO6", "space_group": "Fm-3m", "property": "magnetic ordering temperature, exchange couplings and magnons", "method": {"name": "r²SCAN linear response, with a classical Monte Carlo", "program": "The DFT code and UppASD 6.0.2"}, "notes": ["These values belong to the calculated collinear order, which may well not be the real one, and another order would have others.", "The spins are turned slightly, with all the electrons free to relax, and the energy is mapped on E = −Σ J e·e over pairs of unit vectors, so a positive J favours parallel spins.", "The response leaves out the U with which the crystal was relaxed.", "The model leaves out anisotropy, which can hold a collinear order against a small gain.", "The Curie–Weiss temperature is much rougher than an ordering temperature, and can have the wrong sign where couplings compete.", "A coupling's neighbours are the number of such pairs that an atom of its first site has, on average.", "With the same couplings, quantum spins S would have mean-field and Curie–Weiss temperatures (S + 1)/S times as large as these classical ones.", "The remaining notes are on the crystal's structure and ground state.", "In our tests on oxides, the gap in r²SCAN with a U missed measured ones by 0.5 eV on average, and was about as often too wide as too narrow.", "r²SCAN+U can choose the wrong magnetic order, or give one to a crystal that really has none."], "caution": "Some of these results are doubtful; see the notes after them.", "structure": {"cell": {"a": 7.977}, "sites": [["Ba", "8c", 0.25, 0.25, 0.25], ["Fe", "4a", 0, 0, 0], ["Ti", "4b", 0.5, 0.5, 0.5], ["O", "24e", 0.249, 0, 0]], "relaxed_in": "r²SCAN+U (U = 2.5 eV on Fe and 1.4 eV on Ti)", "starting_structure": "a calculated one from the Alexandria database"}, "values": {"curie_temperature_K": null, "mean_field_temperature_K": null, "curie_weiss_temperature_K": -1.7, "model_keeps_the_order": false, "magnon_bandwidth_meV": null, "mean_spins_with_what_they_induce_μB": {"Fe": 4.0}, "chief_couplings": [{"pair": "Fe–Fe", "distance_Å": 5.64, "neighbours": 12, "J_meV": {"from": -2.56, "to": -1.88}}, {"pair": "Fe–Fe", "distance_Å": 7.98, "neighbours": 6, "J_meV": 4.55}, {"pair": "Fe–Fe", "distance_Å": 9.77, "neighbours": 24, "J_meV": 0.01}]}, "ground_state": {"method": "r²SCAN+U", "program": "dft", "energy_above_hull_meV_per_atom": 53, "magnetic_order": "ferromagnetic", "kind_of_order_is_decided_in_this_method": false}, "notes_on_the_results": {"notes": ["In this calculation it is an insulator. The moment on O (0.11 μB) counts as induced, and not as a spin. Induced moments are by Hirshfeld's partitioning.", "All of one atom's couplings add up to: Fe +0.95 meV. The model fades them out between 7 and 14 Å, and each sum is of the faded ones, though the chief couplings are given whole. Pairs that the crystal's symmetry relates have different couplings in this order, which no Heisenberg model on a rigid lattice would give. The couplings are therefore averaged, and then add up to: Fe +0.95 meV.", "Cooled in UppASD, the model ends in another collinear order, 17 meV per spin below this order. That gain is 97.2% of the cooled state's energy. In that state the Fe–Fe pairs at 5.64 Å that are parallel in this order have a mean cosine of −0.33, and the Fe–Fe pairs at 9.77 Å that are parallel in this order have a mean cosine of −0.33. That is for the averaged couplings. With those that were calculated, a small turn lowers this order's energy markedly, so a canted state or another order may lie lower.", "In a classical Monte Carlo (UppASD) the cooled state orders at 98 K, against 132 K in mean field. Since that state isn't the collinear order that was calculated, neither of its temperatures is given as a value. Couplings from small turns may not hold so far from the calculated order, so they suggest only that turning some spins would lower it.", "The response is on a k-mesh of 108 points, with a smearing of 0.05 eV.", "For Cr, Mn, Fe and Ni, r²SCAN's couplings are usually too strong (judging by Alaei et al., arXiv:2504.15764). Classical spins order too low, which partly hides that in the temperature.", "The remaining notes are on the crystal's structure and ground state.", "The crystal lies 53 meV per atom above another structure of this formula, one from our own calculations in space group R3m.", "The magnetic order is undecided, since an order that lay near or below parallel spins in rougher runs has no final run on this structure.", "A distortion to a lower symmetry shifts atoms by up to 0.08 Å, which is averaged out in the structure that is given."]}, "run_times": {"this_property": ["r²SCAN single point (20 atoms, 64 k-points, spin-polarised, light settings): 16 s on 4 vCPUs (Intel Xeon).", "r²SCAN single point with exchange couplings (20 atoms, 108 k-points, spin-polarised): 79 s on 16 vCPUs (Intel Xeon).", "UppASD, classical Heisenberg Monte Carlo temperature scan with the model's ground state (2 spins and 86 couplings per cell, supercells of some thousands of spins): 1.8 min on 2 vCPUs (AMD EPYC).", "Together these used 26 vCPU-minutes."]}}